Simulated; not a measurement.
{"material": "amorphous Si₅₀B₂₂Mg₁₈Al₁₀ oxynitride with 20% N", "nominal_atomic_percent": {"Al": 3.99, "B": 8.77, "Mg": 7.17, "N": 12.03, "O": 48.12, "Si": 19.93}, "how_its_cells_were_made": "The learned potential PET-MAD-S 1.6 cooled 6 melts of about 100 atoms (starting temperature 4000 to 4400 K) at 110 to 120 K/ps, with its pressure corrected to DFT's, to 45% of their starting temperature, and then to 300 K in a few ps. VASP, in r²SCAN+rVV10 without spin, then relaxed each glass's atoms and volume at 0 K. Springs kept the hot anions from pairing. So fast a quench leaves more disorder than a real glass has, and the composition may really crystallise or unmix.", "caution": "Some of these results are doubtful; see the notes after them.", "cell": "Number 2 of 6. One cell's values scatter about the glass's.", "atoms_in_the_cell": {"Al": 4, "B": 10, "Mg": 7, "N": 12, "O": 50, "Si": 20}, "structure": {"method": "A learned potential's quench, last relaxed in r²SCAN+rVV10 by our DFT code.", "cubic_cell_side_angstrom": 11.086, "positions_angstrom": {"Al": [[6.01, 1.88, 5.2], [0.12, 7.84, 8.17], [1.65, 9.75, 6.29], [6.4, 10.12, 6.31]], "B": [[5.58, 5.05, 1.41], [6.29, 7.86, 8.24], [6.38, 7.91, 5.7], [6.08, 2.92, 9.33], [3.05, 7.67, 6.48], [8.36, 3.48, 5.29], [6.93, 5.43, 5.71], [8.47, 10.68, 10.82], [0.88, 9.11, 2.2], [4.07, 0.52, 6.73]], "Mg": [[7.62, 6.06, 3.12], [10.27, 10.77, 5.95], [2.87, 5.01, 7.82], [8.96, 8.32, 6.6], [7.25, 1.12, 1.7], [1.01, 5.72, 10.38], [8.16, 8.66, 1.56]], "N": [[0.41, 1.74, 3.3], [9.17, 9.55, 10.83], [3.04, 0.58, 3.29], [2.36, 3.01, 7.79], [4.8, 10.51, 7.2], [0.04, 9.22, 7.02], [4.6, 5.28, 0.56], [7.87, 4.71, 4.96], [11.08, 8.4, 1.35], [6.88, 8.37, 7.03], [2.44, 4.27, 10.12], [5.81, 8.94, 4.93]], "O": [[0.52, 4.28, 3.51], [2.16, 6.14, 3.99], [3.41, 6.45, 6.62], [4.88, 1.24, 1.79], [0.23, 2.74, 9.42], [0.98, 10.67, 4.92], [9.8, 6.8, 7.5], [7.45, 2.53, 6.17], [4.96, 9.76, 2.4], [4.58, 5.2, 8.88], [1.96, 8.56, 2.84], [6.25, 5.07, 6.86], [6.5, 4.8, 2.22], [6.79, 6.73, 8.85], [4.27, 7.44, 3.36], [0.15, 5.69, 0.93], [2.61, 0.44, 6.71], [6.72, 7.82, 2.56], [10.22, 4.09, 7.46], [0.28, 5.65, 5.72], [4.94, 2.96, 10.07], [8.69, 2.13, 2.47], [9.09, 1.91, 8.24], [2.29, 1.43, 10.18], [7.7, 0.02, 7.14], [6.67, 6.68, 5.15], [8.65, 9.46, 5.1], [0.94, 6.05, 8.2], [3.04, 10.57, 0.78], [0.22, 1.61, 6.92], [8.89, 6.85, 1.72], [2.84, 8.66, 7.49], [6.77, 0.32, 4.76], [6.45, 1.83, 8.61], [0.13, 7.88, 9.89], [0.71, 10.45, 2.33], [0.77, 10.34, 10.55], [7.85, 10.41, 2.56], [4.64, 1.61, 6.22], [7.66, 0.55, 10.97], [5.23, 2.63, 3.88], [6.87, 4.07, 9.21], [9.43, 0.51, 4.36], [2.84, 3.15, 2.76], [9.53, 2.93, 4.88], [5.17, 8.41, 8.85], [2.61, 8.36, 5.3], [10.75, 6.75, 3.41], [2.01, 2.69, 5.17], [3.19, 10.17, 9.41]], "Si": [[1.32, 0.3, 3.49], [10.81, 9.11, 10.9], [8.11, 10.63, 4.12], [6.16, 5.31, 8.45], [4.01, 2.05, 3.02], [1.47, 3.01, 3.65], [5.51, 8.51, 3.32], [0.62, 5.72, 4.16], [2.77, 7.59, 3.8], [4.09, 9.48, 8.3], [7.67, 1.55, 7.59], [2.27, 10.94, 10.49], [1.9, 2.83, 9.42], [4.11, 4.41, 10.35], [3.96, 10.93, 2.02], [9.79, 1.94, 3.58], [10.79, 5.55, 7.19], [10.52, 2.59, 8.03], [10.49, 6.8, 1.76], [1.85, 1.99, 6.61]]}}, "density": {"method": "The volume that VASP's r²SCAN+rVV10 gave after the learned potential's quench.", "known_error": "It was 4% from the measured density (root mean square) in 45 oxide glasses and dense films.", "g_per_cm3": 2.34}, "thermal_conductivity": {"method": "Calculated by the harmonic theory of Allen and Feldman, in r²SCAN+rVV10 without spin, by our plane-wave PAW DFT code. That relaxed the cell's atoms again at its volume, to 0.003 eV/Å, and found its force constants by perturbation theory, at 500 eV and Γ. They were interpolated to 4×4×4 wavevectors, with the long-ranged forces of the Born charges. A mode's diffusivity sums its couplings to the others by the heat flux, and we gave that sum's delta function a Gaussian's standard deviation of 1.5 meV, which is four spacings of the lower half of the modes. The modes have Bose–Einstein statistics, and the structure is frozen at every temperature. Anharmonicity, the long free paths of sound waves, any electrons' heat and a film's interfaces are left out.", "known_error": "It usually reads low, and it failed its check on films. For about 55 bulk oxide glasses at room temperature, it gave a median 0.8 of the measured value, and 0.65 to 1.1 for eight in ten. About a quarter of those were measured as diffusivities, which we multiplied by our own heat capacities. For 19 oxide and nitride films the median was 0.8 too, but that range was 0.5 to 1.6, and it predicted the changes between one laboratory's films no better than assuming none. In–Zn and In–Ga–Zn oxides read 0.45 to 0.75, and no oxide of Hf or Zr could be checked. Other temperatures are nearly unchecked, and the cold values can be much lower still, as Si₃N₄'s was at 100 K.", "at_300_k_w_per_m_k": 0.775, "along_x_y_and_z_at_300_k_w_per_m_k": [0.771, 0.894, 0.66], "by_temperature_w_per_m_k": {"100 K": 0.361, "150 K": 0.519, "200 K": 0.632, "250 K": 0.714, "300 K": 0.775, "400 K": 0.856, "500 K": 0.906, "600 K": 0.938}}, "dielectric_response": {"method": "Perturbation theory in r²SCAN+rVV10 by our DFT code, on a shifted 2×2×2 mesh, with the ions' part from the harmonic modes at Γ. One soft mode can dominate that part in a cell.", "known_error": "These weren't themselves checked against measurements. In 356 oxide cells both constants were a median 2% above those of a method in VASP, whose static constant erred by about 25% against measured oxides. That one was 1.6 to 1.8 times too high for five of nine films with much La or Zr, and only 0.4 to 0.6 of the four highest measured constants, those of Nb₂O₅, SrTa₂O₆, LaLuO₃ and a bismuth borate.", "electronic_dielectric_constant": 2.5, "static_dielectric_constant": 5.32, "mean_born_charges_e": {"Al": 2.59, "B": 1.95, "Mg": 2.03, "N": -1.95, "O": -1.67, "Si": 3.14}}, "notes_on_the_results": {"caution": ["In this cell, as last relaxed in r²SCAN+rVV10 by our DFT code, boron has only two neighbours within 2 Å at 2 of 10 sites. The learned potential's fast quench often leaves such atoms, which a real glass needn't have. In r²SCAN+rVV10, cells with them typically have a harmonic mode at 1,800 to 2,100 cm⁻¹, which cells without them lack."]}, "run_times": ["r²SCAN+rVV10 relaxation, perturbation theory with a field and Allen–Feldman sums in our DFT code (103 atoms): 434 s on 16 vCPUs (AMD EPYC)."]}